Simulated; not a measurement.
{"material": "amorphous Si₀.₉Sn₀.₁O₂ on monolayer MoSe₂", "family": "amorphous insulators on monolayer channels", "design": {"channel": "MoSe2", "host": "Si", "guest": "Sn", "share": 0.1, "nitrogen": 0}, "what": "one periodic stack of amorphous Si₀.₉Sn₀.₁O₂ and monolayer MoSe₂, with two interfaces", "formula": "Mo12Sn5H8O96Se24Si41", "method": "A stack is periodic, with one perfect trigonal prismatic sheet of 12 formula units between the two faces of a film of the insulator. The film was melted and quenched alone by the learned potential PET-MAD, with every mass set to 25 u, and four hydrogens on each face, which extra anions balance (two H₂O in an oxide). Restraints kept it within 21 Å, the anions apart, and each hydrogen on an anion near its face. That potential, with D3's dispersion, laid the sheet on the film and set the stack's height. Then r²SCAN+rVV10 relaxed its atoms for up to about eight steps at Γ, and r²SCAN at one other k-point lined up the sheet and the film's middle by the potentials at their atoms. The insulator's edges are medians over 6 cells of the glass alone, which PET-MAD quenched and r²SCAN relaxed. They are from PBE0 with 1/ε∞ of exact exchange, in one snapshot of PET-MAD's zero-point and 300 K vibrations. The sheet is cut from the 2H crystal, as r²SCAN+rVV10 relaxes that. Its edges are the free sheet's in HSE06, each moved as spin–orbit coupling moves r²SCAN's. The code is our DFT code, but for the crystal, the spin–orbit shifts and the glass's ε∞, which are VASP's.", "check_against_measurements": {"summary": "This method failed its check, against 20 barriers for holes by photoemission on MoS₂ and WS₂ of one or more layers. A change of insulator was 1.31 eV off (root mean square), where 0.5 was allowed and predicting no change gives 1.28. The values were 1.0 eV off, and the worst, one each of TiO₂ and ZnO, 2.5 eV. Three changes of channel on silica were 0.95 eV off, against 0.57. Six conduction edges by internal photoemission were from 0.4 eV too low to 1.4 eV too high. These figures are from before hydrogen was tethered to the anions in the melt. The channel's gap, which the barrier for electrons subtracts, is unchecked, as are the density, the permittivity and the bonds.", "properties": {}}, "caveats": ["The barriers rest on the dipoles of the film's faces, which the potential and the assumed amount of hydrogen set, and the standard errors leave that out. The potential feels no long-range field, and nothing keeps a film unpolarised. So a stack's barriers are for the film's middle, between faces whose own can differ by 2 eV. An insulator that is grown on a sheet may meet it quite differently, and its screening of the sheet's gap isn't included.", "A stack has a gap if r²SCAN gives it over 0.3 eV at its one k-point. The others are averaged in, and the mean is unsound if they are the majority.", "By our own rule, a cell is partly crystallised if its cations' strongest Bragg peak is over half a perfect crystal's. Glassy ones have 0.15 to 0.4 of it, and some lie between.", "The hybrid's gaps of these glasses can miss those of real films by about 2 eV either way. Silica's is 9.9 eV against a measured 8.9 (Afanas'ev and Stesmans, 2000).", "The quick quench leaves defects in some films, such as molecules of water, or silicon with under four anions."], "this_stack": {"electron_barrier_ev": null, "hole_barrier_ev": null, "r2scan_gap_at_one_k_point_ev": 0.087}, "mean_of_all_stacks": {"electron_barrier_ev": null, "hole_barrier_ev": null, "percent_with_a_gap": 43.75}, "partly_crystallised": false, "strongest_bragg_peak_of_the_cations": 0.181, "closest_pair_across_without_hydrogen": {"atoms": "Se–O", "angstrom": 2.62}, "hydrogens_on_no_anion": 0, "oxygens_with_two_or_more_hydrogens": 0, "silicons_with_under_four_anions": 0, "quench_ps": 13.8, "structure_from_learned_potential": {"lattice_angstrom": [[11.46, 0.0, 0.0], [-5.73, 9.924, 0.0], [0.0, 0.0, 27.409]], "sites_fractional": [["Mo", 0.1565, 0.6562, 0.0588], ["Se", 0.8237, 0.3228, 0.9988], ["Se", 0.823, 0.3221, 0.1192], ["Mo", 0.324, 0.9908, 0.0588], ["Se", 0.9897, 0.6567, 0.9989], ["Se", 0.9896, 0.6545, 0.12], ["Mo", 0.1572, 0.157, 0.0592], ["Se", 0.8239, 0.8224, 0.0005], ["Se", 0.8224, 0.8218, 0.1203], ["Mo", 0.3236, 0.4899, 0.0585], ["Se", 0.9906, 0.1562, 0.9989], ["Se", 0.9901, 0.1573, 0.1196], ["Mo", 0.4907, 0.8238, 0.0579], ["Se", 0.1571, 0.4902, 0.9981], ["Se", 0.1573, 0.4902, 0.1192], ["Mo", 0.4892, 0.3216, 0.0585], ["Se", 0.1556, 0.9893, 0.9991], ["Se", 0.1581, 0.991, 0.1197], ["Mo", 0.656, 0.6556, 0.0593], ["Se", 0.3226, 0.3224, 0.998], ["Se", 0.3247, 0.3244, 0.1192], ["Mo", 0.8239, 0.9898, 0.0593], ["Se", 0.4906, 0.656, 0.9978], ["Se", 0.4897, 0.6583, 0.1181], ["Mo", 0.6565, 0.1559, 0.0592], ["Se", 0.3229, 0.8234, 0.9981], ["Se", 0.3242, 0.824, 0.1182], ["Mo", 0.8236, 0.489, 0.0594], ["Se", 0.4899, 0.1553, 0.9983], ["Se", 0.491, 0.1575, 0.1193], ["Mo", 0.9906, 0.8223, 0.06], ["Se", 0.6572, 0.49, 0.9987], ["Se", 0.6548, 0.487, 0.1186], ["Mo", 0.991, 0.3234, 0.0588], ["Se", 0.6588, 0.9908, 0.9981], ["Se", 0.6562, 0.9888, 0.1188], ["Si", 0.0665, 0.5429, 0.7636], ["O", 0.7245, 0.4243, 0.292], ["O", 0.9732, 0.2795, 0.413], ["Si", 0.4425, 0.4705, 0.2561], ["O", 0.3045, 0.1352, 0.428], ["O", 0.4595, 0.6307, 0.499], ["O", 0.8209, 0.8601, 0.6413], ["O", 0.2909, 0.1013, 0.6443], ["O", 0.7283, 0.5297, 0.4852], ["Si", 0.7294, 0.8822, 0.6017], ["Si", 0.4336, 0.4927, 0.3626], ["O", 0.891, 0.3921, 0.3491], ["O", 0.3897, 0.9869, 0.3873], ["Si", 0.5276, 0.3239, 0.7524], ["Si", 0.3605, 0.0039, 0.6505], ["Sn", 0.1747, 0.3775, 0.5698], ["Si", 0.7663, 0.9827, 0.3238], ["Si", 0.3108, 0.7756, 0.5853], ["Si", 0.2515, 0.1349, 0.5882], ["O", 0.8712, 0.7465, 0.8953], ["Si", 0.1576, 0.732, 0.4525], ["O", 0.6565, 0.341, 0.7215], ["O", 0.0426, 0.2086, 0.5294], ["O", 0.4622, 0.3454, 0.4841], ["O", 0.6828, 0.3191, 0.2011], ["O", 0.1382, 0.7017, 0.7498], ["O", 0.6514, 0.3309, 0.8969], ["Si", 0.1862, 0.3076, 0.3102], ["O", 0.557, 0.3075, 0.8097], ["O", 0.4715, 0.5912, 0.219], ["O", 0.1615, 0.1543, 0.3146], ["O", 0.7572, 0.2527, 0.827], ["O", 0.0542, 0.9429, 0.6899], ["Si", 0.2074, 0.4092, 0.7189], ["O", 0.6047, 0.0827, 0.2119], ["O", 0.4792, 0.096, 0.4757], ["Si", 0.4105, 0.7362, 0.4835], ["O", 0.8387, 0.9731, 0.5606], ["O", 0.378, 0.7499, 0.7244], ["O", 0.688, 0.876, 0.3681], ["O", 0.0069, 0.0593, 0.3909], ["O", 0.3837, 0.1957, 0.7376], ["O", 0.5243, 0.4614, 0.7453], ["O", 0.6398, 0.7306, 0.8761], ["O", 0.5122, 0.0836, 0.8553], ["Si", 0.3633, 0.2946, 0.4386], ["Si", 0.5989, 0.4296, 0.5155], ["Si", 0.8114, 0.3737, 0.7193], ["O", 0.9611, 0.6365, 0.3161], ["O", 0.2675, 0.4242, 0.7744], ["O", 0.3551, 0.9002, 0.7913], ["O", 0.1235, 0.4712, 0.5202], ["O", 0.9051, 0.4847, 0.761], ["Sn", 0.7994, 0.6633, 0.4309], ["O", 0.6145, 0.3077, 0.5394], ["Si", 0.4958, 0.6048, 0.5547], ["Si", 0.9281, 0.0153, 0.7831], ["O", 0.227, 0.8097, 0.3205], ["O", 0.3538, 0.5407, 0.5825], ["O", 0.2724, 0.4162, 0.3528], ["O", 0.3822, 0.7481, 0.6309], ["O", 0.3739, 0.5839, 0.8519], ["O", 0.7752, 0.5812, 0.2161], ["Sn", 0.6289, 0.6523, 0.7335], ["O", 0.453, 0.8201, 0.2285], ["O", 0.0813, 0.714, 0.4006], ["Si", 0.5384, 0.7885, 0.3903], ["Si", 0.555, 0.9707, 0.2528], ["O", 0.8566, 0.8827, 0.8184], ["Si", 0.2346, 0.4711, 0.826], ["O", 0.6627, 0.9665, 0.6239], ["O", 0.4544, 0.384, 0.3928], ["Si", 0.3806, 0.9004, 0.3396], ["O", 0.7672, 0.5199, 0.382], ["O", 0.0419, 0.2997, 0.3143], ["O", 0.2786, 0.3695, 0.2612], ["Si", 0.9292, 0.2764, 0.3563], ["O", 0.5058, 0.5302, 0.3098], ["O", 0.1557, 0.6638, 0.5795], ["O", 0.8838, 0.122, 0.8038], ["O", 0.0897, 0.0815, 0.7815], ["O", 0.3062, 0.9077, 0.6036], ["Si", 0.8925, 0.8743, 0.6929], ["O", 0.4733, 0.9977, 0.2963], ["Si", 0.5183, 0.7168, 0.8408], ["Si", 0.0351, 0.0197, 0.339], ["O", 0.9866, 0.004, 0.4832], ["Si", 0.8332, 0.4911, 0.3357], ["O", 0.5627, 0.714, 0.6798], ["Si", 0.4088, 0.6814, 0.6776], ["O", 0.5676, 0.721, 0.7861], ["O", 0.8186, 0.7241, 0.7183], ["O", 0.8769, 0.4302, 0.6665], ["Si", 0.0813, 0.7635, 0.3443], ["O", 0.0426, 0.3629, 0.62], ["O", 0.8522, 0.9653, 0.9065], ["O", 0.8599, 0.9682, 0.7296], ["O", 0.4962, 0.6307, 0.3936], ["O", 0.3589, 0.1259, 0.5526], ["O", 0.5621, 0.0679, 0.5599], ["O", 0.8086, 0.2333, 0.7335], ["O", 0.3916, 0.8008, 0.5341], ["Si", 0.9893, 0.0466, 0.5393], ["O", 0.2313, 0.8923, 0.4647], ["O", 0.2973, 0.9261, 0.7014], ["O", 0.5238, 0.084, 0.652], ["O", 0.0436, 0.6417, 0.4929], ["O", 0.6702, 0.9453, 0.2765], ["O", 0.5189, 0.3946, 0.2358], ["O", 0.2661, 0.2794, 0.5924], ["O", 0.2361, 0.3124, 0.4508], ["O", 0.6222, 0.0231, 0.7822], ["O", 0.9167, 0.4641, 0.5691], ["Si", 0.0556, 0.5565, 0.5389], ["O", 0.0919, 0.4509, 0.7247], ["Sn", 0.0443, 0.1773, 0.4475], ["O", 0.0959, 0.0273, 0.5732], ["O", 0.7741, 0.2245, 0.6121], ["Si", 0.8031, 0.8303, 0.8731], ["O", 0.801, 0.1298, 0.343], ["Si", 0.2922, 0.819, 0.7411], ["Si", 0.3516, 0.0268, 0.439], ["Si", 0.7702, 0.1576, 0.7853], ["Si", 0.5028, 0.1506, 0.5314], ["O", 0.2715, 0.6864, 0.4522], ["O", 0.8971, 0.9722, 0.3074], ["Si", 0.6188, 0.2442, 0.8469], ["Si", 0.9064, 0.3718, 0.6164], ["Si", 0.6765, 0.4253, 0.2363], ["O", 0.4328, 0.7974, 0.3538], ["O", 0.5275, 0.8371, 0.4452], ["Si", 0.6339, 0.0875, 0.6123], ["O", 0.1321, 0.5297, 0.8151], ["O", 0.6113, 0.7473, 0.5773], ["O", 0.0621, 0.8939, 0.3414], ["O", 0.5005, 0.8464, 0.8526], ["Sn", 0.1939, 0.1167, 0.7178], ["O", 0.1663, 0.344, 0.8635], ["O", 0.1613, 0.2619, 0.698], ["O", 0.5617, 0.5091, 0.5559], ["Si", 0.4959, 0.9616, 0.8202], ["O", 0.3184, 0.52, 0.683], ["H", 0.6407, 0.1915, 0.2108], ["H", 0.3821, 0.8159, 0.2085], ["H", 0.824, 0.6461, 0.2412], ["H", 0.4617, 0.668, 0.2284], ["H", 0.868, 0.0442, 0.8885], ["H", 0.1311, 0.2586, 0.8469], ["H", 0.8207, 0.6506, 0.8905], ["H", 0.7103, 0.3209, 0.9195]]}, "structure_after_r2scan": {"lattice_angstrom": [[11.46, 0.0, 0.0], [-5.73, 9.924, 0.0], [0.0, 0.0, 27.409]], "sites_fractional": [["Mo", 0.1506, 0.6579, 0.059], ["Se", 0.8193, 0.3254, 0.9992], ["Se", 0.8182, 0.3241, 0.1208], ["Mo", 0.3201, 0.9928, 0.0589], ["Se", 0.9844, 0.6594, 0.9991], ["Se", 0.9865, 0.6593, 0.1209], ["Mo", 0.1521, 0.16, 0.0594], ["Se", 0.8188, 0.8246, 0.0003], ["Se", 0.8178, 0.8242, 0.121], ["Mo", 0.3209, 0.4926, 0.0584], ["Se", 0.9863, 0.1602, 0.9987], ["Se", 0.9861, 0.1611, 0.1199], ["Mo", 0.4885, 0.829, 0.0577], ["Se", 0.1545, 0.4936, 0.9976], ["Se", 0.1552, 0.4938, 0.1199], ["Mo", 0.4864, 0.3263, 0.0589], ["Se", 0.152, 0.9927, 0.9987], ["Se", 0.155, 0.9946, 0.1203], ["Mo", 0.6498, 0.6584, 0.0594], ["Se", 0.3195, 0.3252, 0.9979], ["Se", 0.32, 0.3271, 0.12], ["Mo", 0.8201, 0.9916, 0.0595], ["Se", 0.4871, 0.6604, 0.9973], ["Se", 0.485, 0.662, 0.1187], ["Mo", 0.6506, 0.1588, 0.0598], ["Se", 0.3178, 0.8256, 0.9979], ["Se", 0.3202, 0.8259, 0.1189], ["Mo", 0.8198, 0.4904, 0.0602], ["Se", 0.4859, 0.1593, 0.9981], ["Se", 0.4859, 0.1604, 0.1206], ["Mo", 0.9874, 0.8273, 0.0603], ["Se", 0.6542, 0.4931, 0.9987], ["Se", 0.6516, 0.491, 0.1198], ["Mo", 0.9894, 0.3297, 0.0588], ["Se", 0.6559, 0.9953, 0.9979], ["Se", 0.6532, 0.9912, 0.1197], ["Si", 0.0653, 0.5394, 0.763], ["O", 0.7304, 0.4245, 0.2906], ["O", 0.9758, 0.2795, 0.413], ["Si", 0.4465, 0.4718, 0.2566], ["O", 0.3061, 0.134, 0.4285], ["O", 0.4611, 0.6319, 0.4982], ["O", 0.8183, 0.8558, 0.6416], ["O", 0.2896, 0.0995, 0.6446], ["O", 0.7259, 0.5197, 0.4827], ["Si", 0.7291, 0.8833, 0.6024], ["Si", 0.4386, 0.4935, 0.3631], ["O", 0.8953, 0.3953, 0.3495], ["O", 0.3885, 0.9819, 0.3888], ["Si", 0.5263, 0.321, 0.7529], ["Si", 0.3601, 0.0029, 0.6511], ["Sn", 0.1762, 0.3779, 0.5698], ["Si", 0.7707, 0.9859, 0.3238], ["Si", 0.311, 0.7756, 0.5847], ["Si", 0.251, 0.134, 0.5885], ["O", 0.8764, 0.7567, 0.899], ["Si", 0.1582, 0.7317, 0.4526], ["O", 0.6551, 0.3369, 0.7222], ["O", 0.0461, 0.21, 0.5288], ["O", 0.4581, 0.3455, 0.4854], ["O", 0.6893, 0.3257, 0.1998], ["O", 0.1359, 0.6978, 0.7488], ["O", 0.6517, 0.3231, 0.8973], ["Si", 0.1908, 0.311, 0.311], ["O", 0.5543, 0.3032, 0.8102], ["O", 0.4767, 0.5928, 0.2193], ["O", 0.1663, 0.1578, 0.3158], ["O", 0.7547, 0.2478, 0.8259], ["O", 0.0531, 0.9399, 0.69], ["Si", 0.2048, 0.4053, 0.7177], ["O", 0.5988, 0.0802, 0.2123], ["O", 0.4804, 0.095, 0.4765], ["Si", 0.4117, 0.7373, 0.4829], ["O", 0.8404, 0.9807, 0.5631], ["O", 0.3751, 0.7444, 0.7232], ["O", 0.6922, 0.8784, 0.3677], ["O", 0.009, 0.0566, 0.3916], ["O", 0.382, 0.1932, 0.7379], ["O", 0.5236, 0.4591, 0.7459], ["O", 0.6407, 0.7251, 0.875], ["O", 0.5102, 0.0784, 0.8547], ["Si", 0.3632, 0.2932, 0.4387], ["Si", 0.5975, 0.4276, 0.5153], ["Si", 0.8102, 0.3708, 0.7192], ["O", 0.965, 0.6383, 0.3152], ["O", 0.2669, 0.4216, 0.7729], ["O", 0.3522, 0.8909, 0.7918], ["O", 0.1254, 0.4714, 0.52], ["O", 0.9037, 0.4807, 0.7613], ["Sn", 0.8052, 0.6603, 0.4318], ["O", 0.6121, 0.3067, 0.5402], ["Si", 0.4985, 0.607, 0.5539], ["Si", 0.9272, 0.0122, 0.783], ["O", 0.2299, 0.8081, 0.3206], ["O", 0.3565, 0.5396, 0.5816], ["O", 0.2776, 0.4206, 0.3532], ["O", 0.3824, 0.7453, 0.6296], ["O", 0.375, 0.5825, 0.8499], ["O", 0.7757, 0.5883, 0.2172], ["Sn", 0.6268, 0.6484, 0.7321], ["O", 0.4542, 0.8204, 0.23], ["O", 0.0815, 0.7162, 0.4006], ["Si", 0.543, 0.7893, 0.3903], ["Si", 0.5555, 0.9705, 0.2544], ["O", 0.8598, 0.8812, 0.819], ["Si", 0.2353, 0.4689, 0.8246], ["O", 0.6607, 0.9647, 0.6259], ["O", 0.4566, 0.3829, 0.3933], ["Si", 0.3826, 0.8984, 0.3408], ["O", 0.7691, 0.5234, 0.3801], ["O", 0.0463, 0.303, 0.3145], ["O", 0.2827, 0.3717, 0.2617], ["Si", 0.933, 0.2788, 0.3565], ["O", 0.5106, 0.5292, 0.3102], ["O", 0.1557, 0.6639, 0.5788], ["O", 0.8796, 0.1164, 0.8034], ["O", 0.0893, 0.0805, 0.781], ["O", 0.3067, 0.9069, 0.6041], ["Si", 0.8911, 0.8703, 0.6929], ["O", 0.4762, 0.9987, 0.2981], ["Si", 0.5206, 0.7144, 0.8396], ["Si", 0.0389, 0.0219, 0.3391], ["O", 0.9803, 0.0013, 0.4839], ["Si", 0.8373, 0.4929, 0.3347], ["O", 0.5596, 0.7075, 0.6783], ["Si", 0.4061, 0.6766, 0.6762], ["O", 0.5713, 0.7222, 0.7848], ["O", 0.817, 0.72, 0.7183], ["O", 0.8756, 0.4291, 0.6665], ["Si", 0.0844, 0.7652, 0.344], ["O", 0.0441, 0.3638, 0.6201], ["O", 0.8415, 0.9656, 0.9061], ["O", 0.8582, 0.9637, 0.7297], ["O", 0.5043, 0.6324, 0.3939], ["O", 0.3573, 0.1233, 0.5528], ["O", 0.5619, 0.0669, 0.561], ["O", 0.8084, 0.2303, 0.7325], ["O", 0.3916, 0.8017, 0.5333], ["Si", 0.9885, 0.0475, 0.54], ["O", 0.2311, 0.8913, 0.466], ["O", 0.2979, 0.9248, 0.702], ["O", 0.5235, 0.0845, 0.6528], ["O", 0.0428, 0.6393, 0.4922], ["O", 0.675, 0.9497, 0.2761], ["O", 0.5221, 0.3957, 0.2353], ["O", 0.2669, 0.2792, 0.5927], ["O", 0.235, 0.31, 0.4496], ["O", 0.6185, 0.0199, 0.7803], ["O", 0.9169, 0.4628, 0.569], ["Si", 0.0557, 0.5549, 0.5387], ["O", 0.0895, 0.4471, 0.724], ["Sn", 0.0438, 0.1752, 0.4478], ["O", 0.0953, 0.0273, 0.5735], ["O", 0.7749, 0.223, 0.6126], ["Si", 0.8027, 0.8313, 0.8735], ["O", 0.8043, 0.1329, 0.3427], ["Si", 0.2906, 0.8143, 0.7407], ["Si", 0.3521, 0.0252, 0.4402], ["Si", 0.7673, 0.1529, 0.7841], ["Si", 0.5022, 0.1488, 0.5324], ["O", 0.2725, 0.6868, 0.4513], ["O", 0.9021, 0.9771, 0.307], ["Si", 0.6168, 0.2388, 0.8465], ["Si", 0.9066, 0.3709, 0.6165], ["Si", 0.6803, 0.4303, 0.2356], ["O", 0.436, 0.7956, 0.3536], ["O", 0.5294, 0.8386, 0.4448], ["Si", 0.6338, 0.0867, 0.6135], ["O", 0.132, 0.527, 0.8144], ["O", 0.613, 0.7509, 0.576], ["O", 0.0658, 0.8955, 0.3399], ["O", 0.5058, 0.8454, 0.8522], ["Sn", 0.1927, 0.1141, 0.7175], ["O", 0.1669, 0.3419, 0.862], ["O", 0.1575, 0.2571, 0.6971], ["O", 0.5697, 0.5157, 0.5547], ["Si", 0.495, 0.957, 0.8196], ["O", 0.3143, 0.5151, 0.681], ["H", 0.6366, 0.183, 0.212], ["H", 0.3728, 0.8096, 0.2157], ["H", 0.8409, 0.6466, 0.2409], ["H", 0.4668, 0.6696, 0.2285], ["H", 0.8584, 0.0438, 0.8874], ["H", 0.1413, 0.257, 0.8464], ["H", 0.8448, 0.6653, 0.8892], ["H", 0.7254, 0.3266, 0.9154]]}, "definitions": "The barrier for holes is the channel's valence edge less the insulator's, and that for electrons is the insulator's conduction edge less the channel's. By our own rule, the glass's valence edge passes over one filled level for every 20 anions, which in oxides usually puts it 0.2 to 0.7 eV under the highest, and with nitrogen can put it further. Its conduction edge passes over up to as many empty levels that are spread over fewer than ten atoms.", "notes_on_the_results": {"why_null": "Most of this design's stacks have no gap, so charge can cross their interfaces and pin the line-up. The mean barriers are left null, as are those of each stack with no gap."}, "run_times": ["r²SCAN and HSE06 on the channel in our DFT code, 2 runs (3 to 12 atoms): 10 to 58 s each on 16 vCPUs (AMD EPYC).", "melt, quench and vibrations of the glass with PET-MAD, 6 runs (117 atoms): 1,488 to 1,783 s each on 4 vCPUs (Intel Xeon).", "r²SCAN relaxation of the glass in our DFT code, 6 runs (117 atoms): 205 to 580 s each on 16 vCPUs (AMD EPYC, Intel Xeon).", "levels of the glass in our DFT code, once with HSE06 and twice with dielectric-dependent PBE0, 6 runs (117 atoms): 222 to 464 s each on 16 vCPUs (AMD EPYC).", "melt and quench of the film with PET-MAD, 16 runs (150 atoms): 1,483 to 2,950 s each on 4 vCPUs (AMD EPYC, Intel Xeon).", "relaxation of the sheet on the film with PET-MAD and D3, 16 runs (186 atoms): 388 to 868 s each on 4 vCPUs (AMD EPYC, Intel Xeon).", "r²SCAN+rVV10 relaxation of the stack in our DFT code, 16 runs (186 atoms): 90 to 1,015 s each on 16 vCPUs (AMD EPYC, Intel Xeon)."]}